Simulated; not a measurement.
{"formula": "Ba4OSe3", "space_group": "Pmm2", "property": "large polarons", "method": {"name": "r²SCAN+rVV10, by Fröhlich's model and Feynman's solution of it, from the band masses, the Born charges and the vibrations at Γ, with the response to a field in r²SCAN", "program": "dft", "known_error": "In our tests on six simple semiconductors and halides, the electrons' coupling lay within 20% of the value that follows from measurements in five (listed by Devreese, arXiv:cond-mat/0004497) and was half of it in CuCl (whose measured phonon we took from memory), and holes, edges of d or f bands and compounds of Pb, Bi or Po weren't tested."}, "notes": ["The remaining notes are on the crystal's structure and ground state.", "The gap in r²SCAN+rVV10 is typically 20 to 30% too narrow, by our tests."], "caution": "Some of these results are doubtful; see the notes after them.", "values": {"electron_frohlich_coupling": null, "electron_polaron_binding_meV": null, "electron_polaron_mass_m_e": null, "hole_frohlich_coupling": null, "hole_polaron_binding_meV": null, "hole_polaron_mass_m_e": null, "mean_longitudinal_polar_phonon_meV": null}, "structure": {"cell": {"a": 4.442, "b": 9.029, "c": 6.563}, "sites": [["Ba", "1a", 0, 0, 0], ["Ba", "1b", 0, 0.5, 0.0693], ["Ba", "2h", 0.5, 0.2184, 0.5637], ["O", "1a", 0, 0, 0.6225], ["Se", "1b", 0, 0.5, 0.5705], ["Se", "2h", 0.5, 0.2449, 0.0714]], "relaxed_in": "r²SCAN+rVV10", "starting_structure": "a calculated one from the Open Quantum Materials Database"}, "ground_state": {"method": "r²SCAN+rVV10", "program": "dft", "energy_above_hull_meV_per_atom": 119, "magnetic_order": "none"}, "notes_on_the_results": {"notes": ["A vibration at Γ is imaginary, at 99i cm⁻¹, so the crystal would distort. That vibration's kinetic energy is 80% O and 19% Ba. The model can't be solved with that vibration. ε∞, which doesn't depend on the vibrations, is 4.62.", "The remaining notes are on the crystal's structure and ground state.", "The crystal's relaxation began in space group Pm with 8 atoms in the primitive cell, and ended within 0.03 Å of the higher symmetry of space group Pmm2."]}, "run_times": {"this_property": ["r²SCAN+rVV10 finite-difference Γ-point phonons with their ground state (8 atoms, 60 k-points): 18 min on 16 vCPUs (Intel Xeon).", "r²SCAN DFPT permittivity and Born charges with their ground state (8 atoms, 60 k-points, 240-point k-mesh for the field's response in a reduced basis, 576-point k-mesh for the sum of the electric susceptibility): 2.9 min on 16 vCPUs (Intel Xeon).", "r²SCAN+rVV10 single point with band energies (8 atoms, 36 k-points, bands at 105 k-points): 15 s on 16 vCPUs (Intel Xeon).", "r²SCAN+rVV10 single point with band energies, 3 runs (8 atoms, 36 k-points): from 24 s (bands at 31 k-points) to 27 s (bands at 45 k-points) on 4 vCPUs (Intel Xeon), summing to 76 s.", "Together these used 5.8 vCPU-hours."]}}